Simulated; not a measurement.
{"formula": "Na2AgSb", "space_group": "Cmcm", "property": "band gap", "method": {"name": "HSE06, without phonons or spin–orbit coupling, but for the values that name the coupling", "program": "dft", "known_error": "In our tests on 80 compounds of Cu or Ag, HSE06 missed the measured gap by 0.35 eV on average, and was usually too narrow."}, "notes": ["The change that spin–orbit coupling makes to the gap is from HSE06 made self-consistent with it.", "Coordinates of k are in the reciprocal axes of the conventional cell."], "caution": "The crystal's structure or ground state is in some doubt; see the notes after the results.", "structure": {"cell": {"a": 9.162, "b": 7.866, "c": 5.701}, "sites": [["Na", "8g", 0.1776, 0.3509, 0.25], ["Ag", "4a", 0, 0, 0], ["Sb", "4c", 0, 0.7084, 0.25]], "relaxed_in": "r²SCAN+rVV10", "starting_structure": "a measured one from the Crystallography Open Database"}, "values": {"band_gap_eV": 1.06, "gap_type": "indirect", "valence_top_at": "zone-boundary point k = (1, 0, 0)", "conduction_bottom_at": "Γ", "least_direct_gap_eV": 1.15, "least_direct_gap_at": "zone-boundary point k = (1, 0, 0)", "band_gap_with_spin_orbit_eV": 1.01, "least_direct_gap_with_spin_orbit_eV": 1.11}, "ground_state": {"method": "r²SCAN+rVV10", "program": "dft", "energy_above_hull_meV_per_atom": 0, "band_gap_eV": 0.83, "band_gap_with_spin_orbit_eV": 0.78, "magnetic_order": "none"}, "notes_on_the_results": {"notes": ["The remaining notes are on the crystal's structure and ground state.", "Learned potentials relaxed some other structures of this formula and put them higher, and DFT didn't calculate them, so one may still be lower."]}, "run_times": {"this_property": ["HSE06 single point with band energies, 2 runs (8 atoms): 12 s (3×3×3 k-mesh, bands at 1 k-point) and 29 s (105 k-points, bands at 8 k-points) on 16 vCPUs (AMD EPYC).", "HSE06+SOC single point with band energies (8 atoms, 3×3×3 k-mesh, bands at 1 k-point): 64 s on 16 vCPUs (AMD EPYC).", "Together these used 28 vCPU-minutes."]}}